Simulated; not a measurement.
{"formula": "Y3HfSb5", "space_group": "P6_3/mcm", "property": "electric field gradients and quadrupole couplings", "method": {"name": "r²SCAN+rVV10", "program": "dft", "known_error": "In our tests on 74 crystals, 83 quadrupole couplings of various elements lay typically 10% from the measured ones, and within 25% four times in five, though small ones can be far off."}, "notes": ["The gradients are for atoms at rest. Vzz is the tensor's principal value of largest size. A coupling is the size of eQVzz/h, for the isotope's tabulated quadrupole moment Q (Stone, IAEA, INDC(NDS)-0833, 2021). A site's number counts its element's sites in the structure's order.", "Spin–orbit coupling is left out, which can move the gradients at and beside Hf and Sb. In our tests it moved some heavy elements' by next to nothing, and Bi's in Bi₂Se₃ by over half."], "caution": "Some of these results are doubtful; see the notes after them.", "structure": {"cell": {"a": 9.292, "c": 6.188}, "sites": [["Y", "6g", 0.3819, 0, 0.25], ["Hf", "2b", 0, 0, 0], ["Sb", "4d", "1/3", "2/3", 0], ["Sb", "6g", 0.7337, 0, 0.25]], "relaxed_in": "r²SCAN+rVV10", "starting_structure": "a guess, made by putting other elements into another crystal's structure, and relaxing or resizing it with learned potentials"}, "values": {"sites": {"Y": {"Vzz_1e21_V_per_m2": 1.54, "asymmetry": 0.75}, "Hf": {"Vzz_1e21_V_per_m2": -18.8, "asymmetry": 0.0, "isotope": "177Hf", "quadrupole_coupling_size_MHz": 1530, "highest_NQR_line_MHz": 328}, "Sb1": {"Vzz_1e21_V_per_m2": 29.3, "asymmetry": 0.0, "Vzz_axis": "along c (towards a neighbouring Sb)", "isotope": "121Sb", "quadrupole_coupling_size_MHz": 385, "highest_NQR_line_MHz": 115}, "Sb2": {"Vzz_1e21_V_per_m2": 5.08, "asymmetry": 0.46, "Vzz_axis": "along c", "isotope": "121Sb", "quadrupole_coupling_size_MHz": 66.7, "highest_NQR_line_MHz": 19.3}}}, "ground_state": {"method": "r²SCAN+rVV10", "program": "dft", "energy_above_hull_meV_per_atom": 86, "magnetic_order": "none"}, "notes_on_the_results": {"notes": ["By Löwdin's projections, Sb1's p orbital along the axis of Vzz holds 0.99 electrons, and the two across it 1.31 each on average; Sb2's p orbital along the axis of Vzz holds 1.22 electrons, and the two across it 1.25 each on average. These counts move charge from anions to cations, so they compare only between sites with like neighbours, and to about 0.03 electron. In our tests such counts followed large changes of a gradient, but not always those of about 10%.", "At Y and Hf, a coarser mesh of k-points may change the gradient by up to a quarter, or by 0.04 × 10²¹ V/m² where it is small."]}, "run_times": {"this_property": ["r²SCAN+rVV10 single point with electric field gradients, 2 runs (18 atoms): 15 s (216 k-points) and 21 s (539 k-points) on 16 vCPUs (Intel Xeon).", "r²SCAN+rVV10 single point (18 atoms, 216 k-points): 28 s on 16 vCPUs (Intel Xeon).", "Together these used 17 vCPU-minutes."]}}